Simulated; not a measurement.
{"formula": "La2Ir3Al9", "space_group": "C2/c", "property": "electric field gradients and quadrupole couplings", "method": {"name": "r²SCAN", "program": "dft", "known_error": "These runs use's own PAW data, which differ from the ground state's."}, "notes": ["The gradients are for atoms at rest. Vzz is the tensor's principal value of largest size. A coupling is the size of eQVzz/h, for the isotope's tabulated quadrupole moment Q (Stone, IAEA, INDC(NDS)-0833, 2021). A site's number counts its element's sites in the structure's order.", "Spin–orbit coupling is left out, which can move the gradients at and beside Ir. In our tests it moved some heavy elements' by next to nothing, and Bi's in Bi₂Se₃ by over half."], "caution": "Some of these results are doubtful; see the notes after them.", "structure": {"cell": {"a": 13.29, "b": 7.614, "c": 10.646, "beta": 114.72}, "sites": [["La", "8f", 0.1684, 0.0833, 0.2491], ["Ir", "4c", 0.25, 0.25, 0], ["Ir", "8f", 0.0852, 0.2443, 0.5007], ["Al", "4e", 0, 0.3749, 0.25], ["Al", "8f", 0.0599, 0.0872, 0.9283], ["Al", "8f", 0.0973, 0.4166, 0.0456], ["Al", "8f", 0.1018, 0.3181, 0.7478], ["Al", "8f", 0.2243, 0.4185, 0.432]], "relaxed_in": "r²SCAN", "starting_structure": "a calculated one from the Alexandria database"}, "values": {"sites": {"La": {"Vzz_1e21_V_per_m2": -1.53, "asymmetry": 0.67, "isotope": "139La", "quadrupole_coupling_size_MHz": 7.65, "highest_NQR_line_MHz": 1.56}, "Ir1": {"Vzz_1e21_V_per_m2": 3.85, "asymmetry": 0.48, "Vzz_axis": "at 70° to its shortest bond (to Al)", "isotope": "191Ir", "quadrupole_coupling_size_MHz": 76.0, "highest_NQR_line_MHz": 39.4}, "Ir2": {"Vzz_1e21_V_per_m2": 1.62, "asymmetry": 0.82, "Vzz_axis": "at 17° to its shortest bond (to Al)", "isotope": "191Ir", "quadrupole_coupling_size_MHz": 32.0, "highest_NQR_line_MHz": 17.7}, "Al1": {"Vzz_1e21_V_per_m2": 2.12, "asymmetry": 0.56, "isotope": "27Al", "quadrupole_coupling_size_MHz": 7.5, "highest_NQR_line_MHz": 2.13}, "Al2": {"Vzz_1e21_V_per_m2": 2.51, "asymmetry": 0.06, "isotope": "27Al", "quadrupole_coupling_size_MHz": 8.89, "highest_NQR_line_MHz": 2.67}, "Al3": {"Vzz_1e21_V_per_m2": 4.64, "asymmetry": 0.01, "isotope": "27Al", "quadrupole_coupling_size_MHz": 16.5, "highest_NQR_line_MHz": 4.94}, "Al4": {"Vzz_1e21_V_per_m2": 2.03, "asymmetry": 0.58, "isotope": "27Al", "quadrupole_coupling_size_MHz": 7.18, "highest_NQR_line_MHz": 2.04}, "Al5": {"Vzz_1e21_V_per_m2": 2.45, "asymmetry": 0.16, "isotope": "27Al", "quadrupole_coupling_size_MHz": 8.69, "highest_NQR_line_MHz": 2.6}}}, "ground_state": {"method": "r²SCAN", "program": "dft", "energy_above_hull_meV_per_atom": 0, "magnetic_order": "none"}, "notes_on_the_results": {"notes": ["At Ir1, a coarser mesh of k-points changes the gradient by 7%.", "At Ir2, a coarser mesh of k-points changes the gradient by 10%.", "By Löwdin's projections in the DFT code, Ir1's d orbitals hold 8.13 electrons, and dxy + dx²−y² − (dxz + dyz)/2 − dz² is +0.03, with z along the axis of Vzz; Ir2's d orbitals hold 8.13 electrons, and dxy + dx²−y² − (dxz + dyz)/2 − dz² is +0.03, with z along the axis of Vzz. These counts move charge from anions to cations, so they compare only between sites with like neighbours, and to about 0.03 electron. A positive imbalance makes Vzz more positive, but uneven p orbitals, which aren't counted, often outweigh it.", "The gradient at Ir1 and Ir2 is less sure than the known error says.", "At La, Al1, Al2, Al3, Al4 and Al5, a coarser mesh of k-points may change the gradient by up to a quarter, or by 0.04 × 10²¹ V/m² where it is small.", "Where the asymmetry is near 1, Vzz's sign and axis say little."]}, "run_times": {"this_property": ["r²SCAN single point with electric field gradients (28 atoms, 240 k-points): 71 s on 4 vCPUs (Intel Xeon).", "r²SCAN single point with electric field gradients on a coarser k-mesh as a check (28 atoms, 128 k-points): 24 s on 4 vCPUs (AMD EPYC).", "r²SCAN single point (28 atoms, 196 k-points): 45 s on 16 vCPUs (Intel Xeon).", "Together these used 18 vCPU-minutes."]}}